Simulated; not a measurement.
{"formula": "Sr3IrIn", "space_group": "Pmmn", "property": "relaxed structure and formation energy", "method": {"name": "r²SCAN", "program": "our DFT code", "known_error": "On alloys and other crystals with few anions or none in our tests, it missed measured formation enthalpies by 0.05 eV per atom and volumes by 1.5% on average. Its competing phases and elements may have used any of our builds. Put on one zero, their energies agreed within 0.13 meV per atom in nine of ten, but about one magnetic run in fifty ended in another state."}, "notes": ["The values with spin–orbit coupling rest on a further run, with no atom moved. All the others leave it out. In our tests on six compounds, our DFT code and VASP differed by 0.01 eV per atom on average in the coupling's effect on the formation energy.", "The hull is built from a list of measured and predicted phases of these elements, in the same method. Most of those were relaxed by a learned potential and then loosely by DFT, which in a few left the potential's cell as it was.", "In our tests the cohesive energies of 22 transition metals missed by 0.4 eV per atom on average, and a compound carries its elements' errors in proportion.", "The states at the Fermi level are averaged over about 0.1 eV.", "A label such as Sr1 counts that element's sites, in the structure's order.", "The formation energy is relative to fcc Sr (ferromagnetic in r²SCAN, unlike the real metal; the moments lower that metal by about 8 meV per Sr atom), fcc Ir and tetragonal In.", "Our list of phases has no other structure of this formula, so none was compared."], "values": {"formation_energy_eV_per_atom": -0.285, "energy_above_hull_meV_per_atom": 117, "cohesive_energy_eV_per_atom": 3.27, "band_gap_eV": 0.0, "states_at_fermi_level_per_eV_per_atom": 0.76, "unenhanced_sommerfeld_coefficient_mJ_per_K2_per_mol_of_atoms": 1.8, "density_g_per_cm3": 5.3, "volume_Å3_per_atom": 35.72, "magnetic_order": "none", "formation_energy_with_spin_orbit_eV_per_atom": -0.266, "band_gap_with_spin_orbit_eV": 0.0, "states_at_fermi_level_with_spin_orbit_per_eV_per_atom": 0.78, "dimensions_of_bonding": 3, "is_polar": false, "nearest_neighbours_Å": {"Ir–In": 2.66, "Sr–Ir": 3.01}, "neighbours": {"Sr1": "2 Ir at 3.11 Å (84° apart), 2 In at 3.47 Å and 2 Sr at 3.69 Å", "Sr2": "2 Ir at 3.01 Å (87° apart), 3 In (2 at 3.47 and 1 at 3.83 Å) and 1 Sr at 3.69 Å", "Ir": "1 In at 2.66 Å and 6 Sr (4 at 3.01 and 2 at 3.11 Å)", "In": "1 Ir at 2.66 Å and 8 Sr (6 at 3.47 and 2 at 3.83 Å)"}, "lowest_mixture_of_other_formulas": [{"formula": "SrIr", "space_group": "P6_3/mmc", "share_of_atoms": 0.4, "formation_energy_eV_per_atom": -0.361, "structure_is_by_analogy": true}, {"formula": "Sr28In11", "space_group": "Imm2", "share_of_atoms": 0.339, "formation_energy_eV_per_atom": -0.388, "structure_is_from": "the Materials Project"}, {"formula": "Sr3In2", "space_group": "C2/c", "share_of_atoms": 0.261, "formation_energy_eV_per_atom": -0.484, "structure_is_by_analogy": true}], "energy_above_that_mixture_meV_per_atom": 117}, "structure": {"origin_choice": 2, "cell": {"a": 4.169, "b": 11.075, "c": 7.735}, "sites": [["Sr", "2a", 0.25, 0.25, 0.1204], ["Sr", "4e", 0.25, 0.0663, 0.7224], ["Ir", "2b", 0.25, 0.75, 0.1771], ["In", "2b", 0.25, 0.75, 0.5216]], "relaxed_in": "r²SCAN", "before_relaxation": {"source": "a calculated one from the Alexandria database", "space_group": "Pmmn", "origin_choice": 2, "cell": {"a": 4.142, "b": 11.114, "c": 7.845}, "sites": [["Sr", "2a", 0.25, 0.25, 0.1186], ["Sr", "4e", 0.25, 0.0637, 0.7249], ["Ir", "2b", 0.25, 0.75, 0.1774], ["In", "2b", 0.25, 0.75, 0.5205]]}}, "notes_on_the_results": {"notes": ["DFT reaches this structure both by itself and after a learned potential has taken the relaxation's first steps. No distortion of lower symmetry was looked for, except any that an order of spins or orbitals brings, so the crystal may be unstable against one.", "No moments survive from a start with parallel spins."]}, "run_times": {"relaxation_and_ground_state": ["The learned potential PET-MAD, first guess at the structure, which DFT may not use (10 atoms): 11 s on 4 vCPUs (AMD EPYC).", "Our DFT code, r²SCAN single point, 4 runs (10 atoms): from 13 s (108 k-points, light settings) to 26 s (108 k-points, spin-polarised, light settings) on 4 vCPUs (AMD EPYC), summing to 81 s.", "Our DFT code, r²SCAN relaxation, 3 runs (10 atoms): from 14 s (120 k-points, 4 steps) to 21 s (270 k-points, 4 steps) on 16 vCPUs (AMD EPYC), summing to 52 s.", "Our DFT code, r²SCAN relaxation (10 atoms, 48 k-points, 4 steps): 17 s on 4 vCPUs (AMD EPYC).", "Our DFT code, r²SCAN single point with band energies (10 atoms, 120 k-points, bands at 120 k-points): 13 s on 16 vCPUs (AMD EPYC).", "Our DFT code, r²SCAN single point with density of states (10 atoms, 72 k-points, 576-point k-mesh for the density of states): 16 s on 16 vCPUs (AMD EPYC).", "Our DFT code, r²SCAN+SOC single point with density of states (10 atoms, 72 k-points, 576-point k-mesh for the density of states): 47 s on 16 vCPUs (AMD EPYC).", "Together these used 41 vCPU-minutes."]}}